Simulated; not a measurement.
{"formula": "Sc5Ru4Ir", "space_group": "P4/mmm", "property": "Bader charges", "method": {"name": "r²SCAN, with Bader's analysis of the density", "program": "our DFT code", "known_error": "In our tests on over 100 crystals, our DFT code's and VASP's mean charges of an element differed by 0.01 e in the median, and by about 0.3 e at most, in perchlorates, where our DFT code's match a calculation with all the electrons."}, "notes": ["Sites are numbered by element in the order of the structure's list, and are given only where an element's atoms differ by 0.05 e or more.", "A Bader charge is not an oxidation state: in a salt it's usually smaller, and in an alloy it also counts how the atoms share the space.", "Our own script averages the atoms' charges, and gives any maximum of the density on a bond between two like atoms of a non-metal or metalloid to those atoms.", "Electrons between the atoms, as in an electride, count as an atom's unless the density has a maximum there.", "The values leave out spin–orbit coupling."], "structure": {"cell": {"a": 3.194, "c": 15.986}, "sites": [["Sc", "1a", 0, 0, 0], ["Sc", "2g", 0, 0, 0.1993], ["Sc", "2g", 0, 0, 0.3979], ["Ru", "2h", 0.5, 0.5, 0.1002], ["Ru", "2h", 0.5, 0.5, 0.3], ["Ir", "1d", 0.5, 0.5, 0.5]], "relaxed_in": "r²SCAN", "starting_structure": "a calculated one from the Alexandria database"}, "values": {"mean_charges_e": {"Sc": 1.51, "Ru": -1.47, "Ir": -1.65}, "charges_of_unlike_sites_e": {"Sc1": 1.48, "Sc2": 1.48, "Sc3": 1.55}, "mean_basin_volumes_Å3": {"Sc": 9.9, "Ru": 22.5, "Ir": 23.9}}, "ground_state": {"method": "r²SCAN", "program": "our DFT code", "energy_above_hull_meV_per_atom": 10, "magnetic_order": "none"}, "run_times": {"this_property": ["Our DFT code, r²SCAN single point with Bader charges (10 atoms, 512 k-points): 13 s on 4 vCPUs (AMD EPYC)."]}}